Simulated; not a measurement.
{"material": "MoPt₂Si₃ on Si(111)", "family": "metallic compounds on silicon and germanium", "design": {"semiconductor": "Si", "face": "(111)", "contact": "MoPt2Si3"}, "name": "MoPt₂Si₃ on Si(111)", "semiconductor": "Si", "semiconductor_face": "(111)", "contact": "MoPt2Si3", "contact_structure": "relaxed from COD 1563776", "contact_space_group": "Pmc2_1", "spin": "none, so any magnetic order is left out", "terminating_element": null, "segregated_element": null, "method": "Periodic cells of alternating semiconductor and contact, each with two interfaces and its own orientation of the contact, which takes the strain. The learned potential PET-MAD chose each cell's endings and arrangement. Our DFT code then relaxed all but the semiconductor's middle in r²SCAN (PAW, 480 eV). A barrier joins r²SCAN's Fermi level to the bulk's HSE06 band edges through the electrostatic potential in that middle, with spin–orbit coupling in the valence edge. It and the interface energy are means of the cell's two interfaces. The interface energy is against the bulk semiconductor and the strained contact, whose strain energy is the learned potential's, at the chemical potentials given, which are in the middle of any range that is left free, and against the pure element for any added atoms. That with no reservoir has each cell at the potentials that favour it least, of those that the two crystals allow. A relaxation has settled once its forces are under 0.12 eV/Å and the next step promises under 0.03 eV, or once they are under 0.35 eV/Å and two steps have gained under 0.03 eV.", "check_against_measurements": {"summary": "This method failed its comparison with measurements on such contacts. Against published barriers of 12 compound contacts on Si and Ge, half of them sputtered nitrides and most with one reading, it was 0.30 eV off (root mean square). The difference between two contacts was 0.36 eV off, which is worse than the 0.26 eV of predicting none, and had the right sign in only 7 of 18 pairs that differ by 0.2 eV or more. Three of the nitrides, including the worst miss, had an amorphous layer at the interface, which the calculation lacks, but it fails without them too. SiGe and interface energies are unchecked. So these values are this method's, and aren't known to be a real contact's.", "properties": {}}, "notes": ["with one cell, the barrier is that of the arrangement found, and another search could give a different one", "every interface is clean and at 0 K; the search lets the outer 3 to 4 Å of each crystal mix, which for a reactive metal can take up most or all of the contact, as that may be only 11 Å thick", "the search is short and can miss the lowest arrangement, and the barriers have no image lowering or band bending", "the k-mesh is shifted to leave out the zone's centre, so states at a band's very edge aren't sampled; a negative barrier means that the Fermi level lies in the band, and its size is rough", "VASP supplied the band edges' small steps from the k-mesh to the true extrema, and the spin–orbit shift"], "electron_barrier_eV": 0.71, "hole_barrier_eV": 0.41, "hse06_band_gap_eV": 1.12, "interface_energy_J_per_m2": 0.3, "interface_energy_with_no_reservoir_J_per_m2": 2.52, "values_are": "means over the cells", "cells_without_a_result": 0, "barrier_standard_error_eV": 0.14, "barrier_standard_error_is": "from the difference between a cell's two interfaces", "chemical_potentials_against_the_elements_eV": {"Si": 0.0, "Mo": -1.94, "Pt": -0.97}, "cells": [{"contact_face": "(010)", "contact_strains_percent": [4.9, -4.5], "area_angstrom2": 38.4, "formula": "Mo4Pt19Si65", "electron_barrier_eV": 0.71, "hole_barrier_eV": 0.41, "interface_energy_J_per_m2": 0.3, "rough_electron_barriers_at_the_semiconductors_upper_and_lower_faces_from_the_field_in_its_middle_eV": [0.85, 0.57], "k_mesh": [6, 6, 1], "largest_force_eV_per_angstrom": 0.064, "relaxation_settled": true, "thickest_mixed_layer_angstrom": 0.1, "contact_atoms": 43, "contact_atoms_over_3.6_angstrom_from_the_semiconductors": 31, "structure_from_the_learned_potential": {"lattice_angstrom": [[0.0, 6.662, 0.0], [-5.77, -3.331, 0.0], [1.83, -1.708, 40.555]], "species": ["Pt", "Pt", "Pt", "Pt", "Si", "Si", "Si", "Si", "Pt", "Pt", "Si", "Si", "Pt", "Si", "Si", "Si", "Si", "Si", "Si", "Si", "Si", "Si", "Si", "Si", "Si", "Si", "Si", "Si", "Si", "Si", "Si", "Si", "Si", "Si", "Si", "Si", "Si", "Si", "Si", "Si", "Si", "Si", "Si", "Si", "Si", "Si", "Si", "Si", "Si", "Si", "Si", "Si", "Si", "Si", "Si", "Si", "Pt", "Pt", "Pt", "Pt", "Si", "Si", "Si", "Si", "Pt", "Pt", "Pt", "Pt", "Si", "Si", "Si", "Si", "Pt", "Pt", "Mo", "Mo", "Si", "Si", "Si", "Si", "Mo", "Mo", "Pt", "Pt", "Si", "Si", "Si", "Si"], "cartesian_positions_angstrom": [[-2.625, 4.438, -14.917], [-5.558, 2.684, -14.903], [-1.196, 1.809, -14.36], [-3.984, 0.297, -14.272], [-0.618, 4.188, -13.669], [-3.634, 2.792, -13.452], [-3.504, -1.49, -12.687], [-0.037, 0.466, -12.575], [-5.671, -0.501, -11.942], [-2.542, 1.528, -11.859], [-1.866, 3.413, -10.601], [-4.432, 1.003, -10.592], [-2.792, -1.031, -10.551], [-0.438, 6.029, -10.492], [-3.777, 0.028, -8.354], [-0.008, 0.029, -8.257], [-1.87, 3.323, -8.241], [-3.818, 4.453, -7.512], [-5.725, 1.123, -7.46], [-1.908, 1.12, -7.44], [-1.923, 1.11, -5.104], [-3.846, -2.221, -5.104], [0.0, 4.442, -5.104], [0.0, 2.221, -4.318], [-1.923, -1.11, -4.318], [-3.846, 2.221, -4.318], [0.0, 2.221, -1.963], [-1.923, -1.11, -1.963], [-3.846, 2.221, -1.963], [-3.846, 0.0, -1.178], [0.0, 6.662, -1.178], [-1.923, 3.331, -1.178], [-3.846, 0.0, 1.178], [0.0, 6.662, 1.178], [-1.923, 3.331, 1.178], [-1.923, 1.11, 1.963], [-3.846, -2.221, 1.963], [0.0, 4.442, 1.963], [-1.923, 1.11, 4.318], [-3.846, -2.221, 4.318], [0.0, 4.442, 4.318], [0.0, 2.221, 5.104], [-1.923, -1.11, 5.104], [-3.846, 2.221, 5.104], [-1.941, 5.542, 7.459], [-3.862, 2.242, 7.464], [-5.766, -1.136, 7.467], [-3.855, 0.029, 8.22], [-1.904, 3.315, 8.234], [-0.042, 6.633, 8.299], [-3.815, 0.077, 10.563], [-1.847, 3.332, 10.588], [-0.009, 6.649, 10.703], [-3.802, -2.175, 11.155], [-1.968, 1.167, 11.549], [-5.73, 1.016, 11.592], [-0.742, 6.092, 13.24], [-3.698, 4.302, 13.506], [-2.249, 1.753, 13.902], [-5.119, 0.313, 13.929], [-5.716, -1.995, 14.577], [-2.824, -0.494, 14.592], [-0.287, 5.205, 15.452], [-3.15, 3.381, 15.607], [-0.809, 2.704, 16.363], [-3.685, 0.999, 16.367], [-2.207, 5.203, 16.911], [-5.164, 3.534, 16.963], [-4.679, -0.594, 17.879], [-1.795, 1.074, 17.87], [-4.244, 1.981, 18.668], [-1.339, 3.636, 18.673], [-3.689, 4.42, 19.322], [-0.854, 6.059, 19.344], [-5.155, 0.241, 20.301], [-2.27, 1.902, 20.295], [-2.796, -0.522, 20.744], [-5.664, -2.202, 20.707], [-4.217, 1.965, 21.889], [-1.359, 3.644, 21.846], [-0.828, 6.076, 22.299], [-3.717, 4.414, 22.306], [-5.178, 0.225, 23.254], [-2.269, 1.944, 23.298], [-2.788, -0.501, 23.915], [-5.672, -2.209, 23.938], [-0.358, 5.237, 24.672], [-3.227, 3.626, 24.746]]}, "structure_relaxed_in_r2scan": {"lattice_angstrom": [[0.0, 6.662, 0.0], [-5.77, -3.331, 0.0], [1.865, -1.549, 40.519]], "species": ["Pt", "Pt", "Pt", "Pt", "Si", "Si", "Si", "Si", "Pt", "Pt", "Si", "Si", "Pt", "Si", "Si", "Si", "Si", "Si", "Si", "Si", "Si", "Si", "Si", "Si", "Si", "Si", "Si", "Si", "Si", "Si", "Si", "Si", "Si", "Si", "Si", "Si", "Si", "Si", "Si", "Si", "Si", "Si", "Si", "Si", "Si", "Si", "Si", "Si", "Si", "Si", "Si", "Si", "Si", "Si", "Si", "Si", "Pt", "Pt", "Pt", "Pt", "Si", "Si", "Si", "Si", "Pt", "Pt", "Pt", "Pt", "Si", "Si", "Si", "Si", "Pt", "Pt", "Mo", "Mo", "Si", "Si", "Si", "Si", "Mo", "Mo", "Pt", "Pt", "Si", "Si", "Si", "Si"], "cartesian_positions_angstrom": [[-2.56, 4.256, -14.84], [-5.566, 2.494, -14.822], [-1.249, 1.632, -14.333], [-4.052, 0.041, -14.238], [-0.624, 4.046, -13.578], [-3.623, 2.592, -13.454], [-3.611, -1.764, -12.608], [-0.094, 0.312, -12.536], [-5.691, -0.636, -11.875], [-2.568, 1.356, -11.813], [-1.88, 3.252, -10.59], [-4.488, 0.922, -10.566], [-2.799, -1.214, -10.508], [-0.447, 5.932, -10.417], [-3.781, 0.032, -8.343], [-0.019, 0.045, -8.24], [-1.884, 3.338, -8.218], [-3.827, 4.458, -7.501], [-5.729, 1.134, -7.455], [-1.917, 1.131, -7.434], [-1.923, 1.11, -5.104], [-3.846, -2.221, -5.104], [0.0, 4.442, -5.104], [0.0, 2.221, -4.318], [-1.923, -1.11, -4.318], [-3.846, 2.221, -4.318], [0.0, 2.221, -1.963], [-1.923, -1.11, -1.963], [-3.846, 2.221, -1.963], [-3.846, 0.0, -1.178], [0.0, 6.662, -1.178], [-1.923, 3.331, -1.178], [-3.846, 0.0, 1.178], [0.0, 6.662, 1.178], [-1.923, 3.331, 1.178], [-1.923, 1.11, 1.963], [-3.846, -2.221, 1.963], [0.0, 4.442, 1.963], [-1.923, 1.11, 4.318], [-3.846, -2.221, 4.318], [0.0, 4.442, 4.318], [0.0, 2.221, 5.104], [-1.923, -1.11, 5.104], [-3.846, 2.221, 5.104], [-1.937, 5.551, 7.458], [-3.859, 2.242, 7.464], [-5.753, -1.13, 7.467], [-3.841, 0.031, 8.234], [-1.895, 3.318, 8.206], [-0.033, 6.639, 8.296], [-3.812, 0.086, 10.585], [-1.854, 3.36, 10.55], [-0.014, 6.66, 10.702], [-3.801, -2.174, 11.167], [-1.953, 1.21, 11.509], [-5.74, 1.036, 11.57], [-0.8, 6.044, 13.33], [-3.626, 4.282, 13.521], [-2.176, 1.764, 13.882], [-5.215, 0.276, 13.897], [-5.676, -2.045, 14.559], [-2.919, -0.42, 14.535], [-0.289, 5.141, 15.484], [-3.099, 3.381, 15.622], [-0.803, 2.644, 16.377], [-3.703, 0.98, 16.369], [-2.151, 5.2, 16.949], [-5.141, 3.468, 16.916], [-4.68, -0.616, 17.88], [-1.8, 1.035, 17.869], [-4.232, 1.968, 18.694], [-1.354, 3.648, 18.702], [-3.714, 4.396, 19.313], [-0.802, 6.076, 19.355], [-5.148, 0.23, 20.308], [-2.264, 1.89, 20.306], [-2.766, -0.563, 20.713], [-5.653, -2.209, 20.735], [-4.2, 1.944, 21.897], [-1.331, 3.605, 21.877], [-0.819, 6.05, 22.3], [-3.7, 4.392, 22.298], [-5.142, 0.223, 23.266], [-2.255, 1.926, 23.323], [-2.784, -0.526, 23.907], [-5.667, -2.218, 23.919], [-0.375, 5.19, 24.698], [-3.243, 3.593, 24.735]]}}], "notes_on_the_results": {"notes": ["the search could add or remove atoms at the chemical potentials given, as if from a reservoir, and the interface energy includes what that gained; had the two crystals been their only source, with pure elements left over, the same cells would give 2.52 J/m², or less if those elements reacted in turn"]}, "run_times": ["structure search with the learned potential PET-MAD, 2 runs (88 to 129 atoms): 873 to 884 s each on 16 vCPUs (AMD EPYC).", "r²SCAN relaxation in our DFT code (88 atoms): 82 s on 16 vCPUs (AMD EPYC).", "r²SCAN single point in our DFT code (88 atoms): 287 s on 16 vCPUs (AMD EPYC)."]}